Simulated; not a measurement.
{"formula": "NbI5", "space_group": "P-1", "property": "the paramagnet's gap, local moments and mass enhancement, from its d electrons' repulsion", "method": {"name": "DFT+DMFT, starting from the crystal as relaxed in r²SCAN+rVV10", "program": "w2dynamics 1.1.5; Quantum ESPRESSO 7.5; TRIQS 4.0.2", "settings": {"double_counting": "following", "bands": "pbesol", "kelvin": 600, "anion_u": true}, "run_in": "PBEsol+DMFT at 600 K", "by_quantity": ["band gap: PBEsol+DMFT at 600 K, paramagnetic"], "in_general": "Dynamical mean-field theory solves open d shells' density–density repulsion by quantum Monte Carlo, without magnetic order, spin–orbit coupling or correlations between atoms. It starts from DFT, with a fixed U lowering anions' p levels. U is from linear response (±0.5 eV), and J 70% of the atom's. Gaps are mostly within 1 eV of measurement (Fe₂O₃'s is nearly doubled), γ within about threefold. Some Mott insulators stay metallic. This calculation starts from PBEsol's bands. In our tests its gaps on r²SCAN's and PBEsol's bands differed by up to about 0.8 eV, either way. On r²SCAN's its γ was lower in 9 of 10 metals, typically by 15%, and so further below measurement in 8. On r²SCAN's bands over a third of the high-spin oxides of Mn, Fe and Co didn't settle, and so got no values. On PBEsol's, the fluoride MnF₂'s gap is 2 to 4 eV too narrow. Quantum ESPRESSO gives the bands and U. TRIQS gives the orbitals and lattice sums, and w2dynamics the Monte Carlo, which TRIQS repeats. Our own scripts run the loop, fit the self-energy, and derive gaps, masses and γ.", "caveats": ["A broad band may give none, though it holds many states. The gap is found from a self-energy that is continued from imaginary frequencies, so gaps that differ by under about 0.4 eV may differ only by noise.", "Hund's coupling, the double counting and the use of a U on anions were chosen here to suit measured gaps, masses and heat capacities, perhaps including this crystal's."]}, "notes": ["DFT+DMFT of the paramagnet at 600 K, by w2dynamics and TRIQS on Quantum ESPRESSO's PBEsol bands without spin. The p levels are lowered by a fixed U, from linear response in other compounds: 3 eV on I. The d shells have U from linear response and J at 70% of the free atom's: 2.9 and 0.48 eV for Nb."], "values": {"paramagnet's_state_by_DMFT_(insulator_semimetal_bad_metal_damped_metal_or_Fermi_liquid)": "insulator", "paramagnet's_gap_by_DMFT_in_eV": 0.8, "magnetic_ions'_share_of_the_states_at_the_poorer_edge_of_the_gap_by_DMFT_taken_as_0_if_there_is_no_gap_or_a_wide_band_sets_it_in_%": 0, "mass_enhancement_by_DMFT": null, "electronic_heat_capacity_coefficient_γ_by_DMFT_per_formula_unit_in_mJ/(mol_K²)": null, "paramagnet's_largest_lasting_local_moment_along_one_axis_by_DMFT_in_μB": 0, "largest_instantaneous_local_moment_along_one_axis_by_DMFT_in_μB": 1.66}, "structure": {"cell": {"a": 7.031, "b": 7.623, "c": 10.353, "alpha": 108.98, "beta": 90.95, "gamma": 116.28}, "sites": [["Nb", "2i", 0.1069, 0.2231, 0.2236], ["I", "2i", 0.0759, 0.8129, 0.558], ["I", "2i", 0.1272, 0.6113, 0.85], ["I", "2i", 0.2479, 0.1897, 0.9542], ["I", "2i", 0.3167, 0.0052, 0.2507], ["I", "2i", 0.4606, 0.592, 0.3369]], "relaxed_in": "r²SCAN+rVV10", "starting_structure": "a measured one from the Crystallography Open Database"}, "notes_on_the_results": {"notes": ["The paramagnet is an insulator, with a gap of 0.8 eV, where the bands have a gap of 0.8 eV. In their nearest 0.5 eV, the main bodies of states are 4% Nb d on the filled side and 67% Nb d on the empty one.", "Nb's d shell holds 3.79 electrons with its share of the bonds (3.87 in the bands), and that number fluctuates by ±1.10. Electrons in each orbital: t₂g 0.63; t₂g 0.63; t₂g 0.65; eg 0.91; eg 0.96.", "Nb's moment is 1.66 μB at any instant, as a root mean square along one axis, and 0.00 μB of that lasts rather than being screened. Its d states peak at about −3.0, +0.7 and +2.8 eV from the middle of the gap. Peaks that lie over 1 eV away are rough, and may merge. A broad band may give none, though it holds many states. The gap is found from a self-energy that is continued from imaginary frequencies, so gaps that differ by under about 0.4 eV may differ only by noise."]}, "run_times": {"this_calculation": ["Quantum ESPRESSO, DFPT@PBEsol linear-response Hubbard U with its ground state (12 atoms, 1 perturbed atom, coarse k- and q-meshes): 2.6 min on 16 vCPUs (AMD EPYC)."]}}